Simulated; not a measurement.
{"formula": "Cs2LiMo3F12", "space_group": "R-3m", "property": "band gap", "method": {"name": "HSE06, without phonons or spin–orbit coupling", "program": "dft", "known_error": "In our one test on a magnet of a 4d or 5d metal HSE06's gap was about 2 eV wider than the measured one, and in 44 magnetic insulators of 3d metals it missed by 0.7 eV on average."}, "notes": ["The least direct gap is taken within one spin.", "Excitations within a partly filled d shell can absorb light far below this gap.", "An atomic sphere holds only a third to three quarters of a 4d or 5d ion's spin.", "Coordinates of k are in the reciprocal axes of the conventional cell.", "The remaining notes are on the crystal's structure and ground state.", "The gap in r²SCAN+U may be too narrow, but a U on Mo or W can also open a gap in a crystal that is really a metal.", "r²SCAN+U can choose the wrong magnetic order, or give one to a crystal that really has none."], "caution": "The crystal's structure or ground state is in some doubt; see the notes after the results.", "structure": {"cell": {"a": 7.594, "c": 18.518}, "sites": [["Cs", "6c", 0, 0, 0.3604], ["Li", "3a", 0, 0, 0], ["Mo", "9d", 0.5, 0, 0.5], ["F", "18h", 0.1293, 0.8707, 0.939], ["F", "18h", 0.1337, 0.8663, 0.1957]], "relaxed_in": "r²SCAN+U (U = 2.7 eV on Mo)", "starting_structure": "a calculated one from the Alexandria database"}, "values": {"band_gap_eV": 3.52, "gap_type": "between opposite spins", "valence_top_at": "zone-boundary point k = (0, 0, 1.5)", "conduction_bottom_at": "Γ", "least_direct_gap_eV": 3.96, "least_direct_gap_at": "Γ", "sizes_of_the_largest_moments_within_atomic_spheres_μB": {"Mo": 1.68}}, "ground_state": {"method": "r²SCAN+U", "program": "dft", "energy_above_hull_meV_per_atom": 10, "band_gap_eV": 3.84, "magnetic_order": "ferromagnetic", "kind_of_order_is_decided_in_this_method": false}, "notes_on_the_results": {"notes": ["The valence top is in the majority spin, and the conduction bottom in the other.", "The remaining notes are on the crystal's structure and ground state.", "The magnetic order is undecided, since the lowest states are too close to rank with confidence."]}, "run_times": {"this_property": ["HSE06 single point with band energies (18 atoms, 16 k-points, bands at 2 k-points, spin-polarised): 40 s on 16 vCPUs (Intel Xeon).", "PBEsol+U single point (18 atoms, 2×2×2 k-mesh, spin-polarised): 10 s on 4 vCPUs (Intel Xeon).", "HSE06 single point (18 atoms, 16 k-points, spin-polarised): 31 s on 16 vCPUs (Intel Xeon).", "Together these used 20 vCPU-minutes."]}}